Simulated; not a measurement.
{"property": "capture of carriers at a defect's level", "host": "wurtzite AlN", "formula": "AlN", "space_group": "P6_3mc", "defect": "Si on a site of Al next to a vacancy of Al", "symbol": "Si_Al–v_Al", "level": "(-1/-2)", "series": ["Capture at the levels of Si_Al–v_Al in wurtzite AlN", "Capture at the (-1/-2) level of Si_Al in wurtzite AlN, alone and with a neighbouring defect", "Capture at the (-1/-2) level of v_Al in wurtzite AlN, alone and with a neighbouring defect"], "method": "Every value is calculated by DFT, and not measured, in our plane-wave PAW DFT code. Each is under its method's name: the screened hybrid HSE06; DD-r²SCAN, which is r²SCAN with a share of 1/ε∞ = 0.236 of unscreened exact exchange; the middle-range hybrid HISS; or plain r²SCAN, whose gap is too narrow. The cell has 160 sites, on r²SCAN's lattice, with one mean-value k-point and smooth cutoffs centred on 480 eV (HSE06 and HISS) and 510 eV (DD-r²SCAN and r²SCAN). Each charge's start came from a search of many sites, shapes and spins in r²SCAN and HSE06, on an earlier build. HSE06 relaxed those starts. To find two states that a downhill path joins, one charge's structure is then given the other charge and relaxed. Each method relaxed both states at those spins, and followed each along the line through the minima, with closed shells kept unpolarised. Lower electronic states were searched for at both minima's structures, and not at the other points. The points take a looser SCF tolerance than the default, which moved a test's energy by under 0.2 meV. Where the carrier leaves its orbital on the defect, the difference of the two curves is extended as a straight line. Levels have Kumagai and Oba's correction (Phys. Rev. B 89, 195205), and count from that method's own band edges. The ions beyond the cell are added, as a second vibration that a point charge displaces, to the relaxation energies, Huang–Rhys factors, light, barriers and cross-sections. Cross-sections follow Alkauskas, Yan and Van de Walle (Phys. Rev. B 90, 075202), on each method's anharmonic curves. All take HSE06's electron–phonon coupling with the bands within 26 meV of the edge, uncorrected for the cell's charge, and a point charge's Sommerfeld factor at HSE06's harmonic mean mass. That analysis is by our own code. There is no spin–orbit coupling, dispersion term, vibrational entropy or narrowing of the gap by vibrations.", "lab_check": {"result": "This kind missed most of the marks that were set before it was compared with measurements. Only its levels passed. The figures are HSE06's, mostly for Si, Ge and GaN, and no gate oxide or silicon nitride was checked.", "levels": "Passed in HSE06 and DD-r²SCAN, and missed in the other two. 55 of 57 were found, and missed by 0.13 eV on average (10% of the gap), and by up to 0.67. DD-r²SCAN's missed by 0.13, HISS's by 0.18 and r²SCAN's by 0.28. Differences within a host missed by 0.14 eV, which is 90% of their mean size, though those over 0.2 eV had the right sign in 93% of pairs. The only three in oxides (Ga₂O₃ and ZnO) were all about 0.4 eV too shallow (34 to 71% of their depth). HSE06's gaps of GaN and AlN are 8% too narrow, and the other hybrids' 5 to 16% too wide. Oxides' gaps may be further off.", "relaxation_energies": "Missed. 20 were too large by 0.17 eV on average (53% of the measured mean), as an offset and not a factor, and the other hybrids' were larger still. In GaN about 0.07 eV of that comes from how the measured ones are defined. Changes within a host were good to 28%, and those over 0.1 eV had the right sign in 96% of pairs. Ten phonon energies were 37% too low, largely as they leave out the ions beyond the cell.", "light": "Missed. All 16 energies were too low, by 0.45 eV on average (17%; DD-r²SCAN's missed by 12% and HISS's by 11%) and by up to 1.3 in ZnO, though changes over 0.2 eV within a host all had the right sign. Ten widths in GaN were within 11% on average, but their order was unreliable.", "cross_sections": "Missed badly. 30 of 44 got a value. The 16 that release under three times their relaxation energy were off by a median factor of 10, and by up to 10⁵. The other 14 were off by a median factor of about 6,000, and by up to 10¹⁰ or more, nearly all too low, as were all 7 at attractive centres.", "barriers": "Missed. The cross-sections' own had a value for only 11, which missed by 0.02 eV on average, or as much as their size. Of the 16 classical barriers on the curves, 8 were under 0.1 eV, and the rest were 0.12 to 2.3 eV. So a high barrier or a small cross-section here doesn't show that the real capture is slow."}, "known_error": "A random sample, of 69 levels of 25 defects, was repeated in HSE06 in a cell about twice as large, at one k-point. In gaps over 2 eV the levels moved by 0.3% of the gap on average, the relaxation energies by 1.5% of their mean and the barriers by 5% of theirs. In narrower gaps those were 1.3%, 7% and 27%, the last mostly in a few cases. Cross-sections typically moved under twofold, but at worst by over 10⁵ (in Ge). By the later, fuller set of those repeats, about one in nine distances between the minima, and one in seven Huang–Rhys factors, moved by 10% or more. Searching 26 crossings in all coordinates changed their barriers by about 20% of their mean, and lowered 5 by over 0.1 eV. In a small cell, VASP's HSE06 repeated 172 sums of the two relaxation energies to 0.3% of their mean in the wider gaps, and to 0.5% in the narrower. In one more it ended in another electronic state, and was 55% higher. A barrier that rests on an extended curve is rough. Searching 61 defects again, with three times the random moves, found a lower state at 7 of their 183 stable charges (4%).", "definitions": "Q is the mass-weighted distance along the straight line from the higher charge's minimum (x = 0) to the lower's (x = 1). A charge's relaxation energy is its energy at the other's structure above its own minimum. Its phonon energy is from the cell's curvature along Q about that minimum, and its Huang–Rhys factor counts the phonons in its relaxation. A barrier on the curves is the least classical energy at which the two states meet, with the carrier at its band's edge. Tunnelling or a crossing off the line can make a real activation energy far lower, and a repulsive centre's field adds to it. Marcus's is (released − λ)²/4λ, for the mean relaxation energy λ, where the two are within twofold. A capture is inverted if it releases more than the final charge's relaxation energy. Light's energies are vertical ones, between the level and that band's edge. They're given where they lie in the gap and both charges keep the carrier on the defect, and don't show that it glows. A width is at half height, for a Gaussian. It takes one vibration along the line for all those in the cell, and so is narrower than they would give wherever soft and stiff ones both take part. A cross-section is for direct capture by many phonons alone, into one final structure, and is the coefficient over √(3kT/m), with the density-of-states mass. It leaves out capture through excited or hydrogen-like states, other vibrations, Auger capture and light, so a real one can be far larger. The carrier is taken to be in its band, though many oxides trap holes by themselves. A host's atom between the sites, with an empty site beside it, has sometimes just swung aside by about 1 Å, with its bonds whole. A small v is a vacancy.", "notes_with_values_in_HSE06_unless_they_name_another_method": ["Some of these results are doubtful; see the notes after them."], "band_gap_eV": {"HSE06": 5.59, "DD-r²SCAN": 6.65, "HISS": 6.62, "r²SCAN": 4.91}, "level_above_valence_band_eV": {"HSE06": 2.4, "DD-r²SCAN": 2.98, "HISS": 3.0, "r²SCAN": 1.92}, "distance_between_the_minima_u½Å": {"HSE06": 1.33, "DD-r²SCAN": 1.32, "HISS": 1.31, "r²SCAN": 1.19}, "longest_move_of_an_atom_Å": {"HSE06": 0.13, "DD-r²SCAN": 0.13, "HISS": 0.13, "r²SCAN": 0.13}, "part_of_each_relaxation_energy_from_ions_beyond_the_cell_eV": 0.2, "states": [{"charge": -1, "net_spin_μB": 1, "structure_in_HSE06": "A 4-fold site of Al is empty, 3.10 Å from the Si.", "relaxation_energy_eV": {"HSE06": 0.69, "DD-r²SCAN": 0.83, "HISS": 0.9, "r²SCAN": 0.52}, "phonon_energy_meV": {"HSE06": 52, "DD-r²SCAN": 55, "HISS": 58, "r²SCAN": 47}, "Huang_Rhys_factor": {"HSE06": 11.0, "DD-r²SCAN": 13.0, "HISS": 14.0, "r²SCAN": 8.6}}, {"charge": -2, "net_spin_μB": 0, "structure_in_HSE06": "A 4-fold site of Al is empty, 3.11 Å from the Si.", "relaxation_energy_eV": {"HSE06": 0.84, "DD-r²SCAN": 0.89, "HISS": 0.94, "r²SCAN": 0.69}, "phonon_energy_meV": {"HSE06": 56, "DD-r²SCAN": 59, "HISS": 62, "r²SCAN": 55}, "Huang_Rhys_factor": {"HSE06": 13.0, "DD-r²SCAN": 14.0, "HISS": 14.0, "r²SCAN": 11.0}}], "electron_capture": {"reaction": "Si_Al–v_Al(-1) + e⁻ → Si_Al–v_Al(-2)", "centre": "repulsive", "energy_released_eV": {"HSE06": 3.19, "DD-r²SCAN": 3.67, "HISS": 3.62, "r²SCAN": 2.98}, "Marcus's_barrier_eV": {"HSE06": 1.92, "DD-r²SCAN": 2.28, "HISS": 1.98, "r²SCAN": 2.34}, "emitted_light_eV": {"HSE06": 2.35, "DD-r²SCAN": 2.77, "HISS": 2.68, "r²SCAN": 2.3}, "its_width_at_0_K_eV": {"HSE06": 0.57, "DD-r²SCAN": 0.59, "HISS": 0.6, "r²SCAN": 0.53}, "absorbed_light_that_frees_the_carrier_eV": {"HSE06": 3.88, "DD-r²SCAN": 4.5, "HISS": 4.52, "r²SCAN": 3.5}, "doubts_on_the_cross_section": "In HSE06 the capture releases over three times its relaxation energy, where one vibration gives far too little, and other routes usually take over. The coupling along the line is very weak, as it is where symmetry forbids it, so other vibrations, or a band just past the edge, may carry the capture.", "direct_multiphonon_cross_section_at_300_K_cm²": {"HSE06": "under 1e-24", "DD-r²SCAN": "under 1e-24", "HISS": "under 1e-24", "r²SCAN": "under 1e-24"}, "in_HSE06": {"coupling_eV_per_u½Å": 0.0007, "coupling_taken_at": "Si_Al–v_Al(-1)", "Sommerfeld_factor_at_300_K": 0.0077}}, "hole_capture": {"reaction": "Si_Al–v_Al(-2) + h⁺ → Si_Al–v_Al(-1)", "centre": "attractive", "energy_released_eV": {"HSE06": 2.4, "DD-r²SCAN": 2.98, "HISS": 3.0, "r²SCAN": 1.92}, "barrier_rests_on_an_extended_curve_in": "HSE06, DD-r²SCAN, HISS and r²SCAN", "barrier_on_the_curves_eV": {"HSE06": "0.9 to 1.9, by where the extension begins"}, "Marcus's_barrier_eV": {"HSE06": 0.88, "DD-r²SCAN": 1.3, "HISS": 1.18, "r²SCAN": 0.72}, "emitted_light_eV": {"HSE06": 1.71, "DD-r²SCAN": 2.15, "HISS": 2.1, "r²SCAN": 1.4}, "its_width_at_0_K_eV": {"DD-r²SCAN": 0.52, "HISS": 0.58, "r²SCAN": 0.42}, "absorbed_light_that_frees_the_carrier_eV": {"HSE06": 3.24, "DD-r²SCAN": 3.87, "HISS": 3.94, "r²SCAN": 2.61}, "doubts_on_the_cross_section": "An attractive centre often captures much faster through its hydrogen-like states.", "direct_multiphonon_cross_section_at_300_K_cm²": {"DD-r²SCAN": 1.6e-23, "HISS": 6.4e-22, "r²SCAN": 6.6e-20}, "its_range_among_the_hybrids_in_decades": 1.6, "in_HSE06": {"coupling_eV_per_u½Å": 0.028, "coupling_taken_at": "Si_Al–v_Al(-1)", "Sommerfeld_factor_at_300_K": 32.0}}, "agreement_between_methods": {"the_level_lies": {"in the gap's lower half": "HSE06, DD-r²SCAN, HISS and r²SCAN"}, "the_lower_barrier_on_the_curves_is": {"the hole's": "DD-r²SCAN, HISS and r²SCAN"}, "the_electron's_capture_is": {"inverted": "HSE06, DD-r²SCAN, HISS and r²SCAN"}, "the_hole's_capture_is": {"inverted": "HSE06, DD-r²SCAN, HISS and r²SCAN"}, "range_of_λ_among_the_hybrids_as_percent_of_its_mean": 18}, "atoms_in_HSE06": {"orbital_that_takes_the_carrier": "By Löwdin's projections at x = 0.5 and one k-point, which can make like atoms differ, it has 68% on N6 (mostly p) and 7% on N5 (mostly p), and 2% on the half of the atoms that is furthest from the defect.", "bonds_and_near_distances_that_change_most_Å_from_-1_to_-2": ["N7–N5 3.444 → 3.563", "N1–N7 3.488 → 3.590", "Al1–N6 1.885 → 1.797", "Al2–N6 1.867 → 1.782", "Al3–N6 1.867 → 1.786", "Al4–N10 1.981 → 2.047", "N6–N7 3.515 → 3.572", "Al1–N8 1.865 → 1.905", "Al1–N9 1.892 → 1.929"], "shortest_distances_between_a_vacancy's_neighbours_Å": ["N–N 3.44 → 3.46 (3.11 in the perfect crystal)", "N–N 3.45 → 3.45 (3.11 in the perfect crystal)", "N–N 3.44 → 3.56 (3.07 in the perfect crystal)", "N–N 3.49 → 3.59 (3.07 in the perfect crystal)", "N–N 3.52 → 3.57 (3.07 in the perfect crystal)", "N–N 3.61 → 3.57 (3.11 in the perfect crystal)"], "columns": "atom | place at x = 0, in Å from the defect's middle | move to x = 1, in Å | moments at x = 0 and 1, in μB | Bader charges likewise", "nearest_atoms": ["Si1 | -0.79 1.34 0.00 | 0.00 0.01 0.00 | 0.00 0.00 | 3.13 3.13", "N1 | -0.95 -0.23 -0.61 | 0.00 0.01 0.00 | 0.00 0.00 | -2.40 -2.40", "N2 | 0.68 2.21 -0.56 | 0.00 0.01 0.00 | 0.00 0.00 | -2.46 -2.46", "N4 | -2.25 2.26 -0.54 | 0.00 0.00 0.00 | 0.00 0.00 | -2.47 -2.47", "N5 | 2.49 -0.38 -0.63 | 0.02 0.03 0.00 | 0.03 0.00 | -2.40 -2.41", "N6 | 0.80 -3.39 -0.67 | -0.01 0.05 0.04 | 0.72 0.00 | -1.76 -2.41", "N7 | 0.79 -1.36 2.20 | 0.00 0.02 0.13 | 0.02 0.00 | -2.41 -2.44", "N8 | 0.78 -1.32 -3.07 | 0.00 -0.01 0.00 | 0.01 0.00 | -2.48 -2.48", "Al1 | 0.79 -3.11 -2.54 | 0.00 -0.01 0.12 | 0.03 0.00 | 2.48 2.48", "Al2 | -0.81 -4.03 0.04 | 0.07 0.01 -0.04 | 0.03 0.00 | 2.48 2.48", "Al3 | 2.40 -4.03 0.04 | -0.08 0.02 -0.04 | 0.03 0.00 | 2.48 2.48", "N9 | 2.35 -4.03 -3.10 | 0.00 0.00 0.00 | 0.01 0.00 | -2.48 -2.49", "Al4 | 0.79 -1.34 4.85 | 0.00 0.00 -0.09 | 0.00 0.00 | 2.48 2.49", "N10 | 0.78 -1.34 6.83 | 0.00 0.00 -0.03 | 0.00 0.00 | -2.48 -2.47"]}, "curves_in_HSE06": {"columns": "x | Q in u½Å | the cell's energy in eV above its own minimum, of Si_Al–v_Al(-1) | of Si_Al–v_Al(-2). Brackets mark a point that the curve leaves out, as one charge's electrons are changing their state there or before it, and a dash one that wasn't obtained.", "points": ["-2.14 | -2.85 | 2.594 | 5.723", "-1.56 | -2.08 | 1.395 | 3.907", "-1.02 | -1.35 | 0.598 | 2.484", "-0.50 | -0.66 | 0.142 | 1.396", "0.00 | 0.00 | 0.000 | 0.638", "0.25 | 0.33 | 0.036 | 0.363", "0.50 | 0.66 | 0.140 | 0.163", "0.75 | 1.00 | 0.304 | 0.041", "1.00 | 1.33 | (0.493) | 0.000", "1.46 | 1.94 | (0.820) | 0.146", "1.93 | 2.56 | – | 0.611", "2.39 | 3.18 | – | 1.414", "2.86 | 3.80 | – | 2.619"]}, "host_crystal": {"primitive_cell_Å": ["3.1071 0.0000 0.0000", "-1.5536 2.6908 0.0000", "0.0000 0.0000 4.9789"], "supercell_matrix": [[-4, 0, 0], [1, -2, 2], [2, 5, 0]], "nearest_image_Å": 12.4, "means_over_directions_in_r²SCAN": {"optical_permittivity": 4.24, "static_permittivity": 8.23, "mean_longitudinal_optical_phonon_meV": 113}, "masses_of_one_band_and_valley_in_HSE06": {"electron": {"density_of_states": 0.3, "harmonic_mean": 0.3}, "hole": {"density_of_states": 1.6, "harmonic_mean": 0.64}}}, "notes_on_the_results": {"notes_with_values_in_HSE06_unless_they_name_another_method": ["This Si_Al–v_Al(-1) lies 0.03 eV above the lowest that was found at that charge. The level between the two charges' lowest states is at 2.43 eV from the valence band's edge.", "In HSE06 the range of the hole's barrier includes an extension from a point at which two orbitals seem to mix, which tends to be too high.", "In HSE06 the carrier changes its orbital on the defect between the minima. The curves keep to one orbital, so barriers beyond that change are less sure."]}, "run_times": ["HSE06 relaxation and search for lower electronic states in our DFT code, 3 runs (159 atoms): 15 to 26 s each on one H100.", "HSE06 in our DFT code: both charges' relaxations, the points of both curves, and the searches for lower electronic states (159 atoms): 147 s on one H100.", "HSE06 relaxation of the perfect supercell, and band edges in the primitive cell, in our DFT code (160 atoms): 16 s on one H200.", "HSE06 electron–phonon couplings with the band edges in our DFT code (159 atoms): 76 s on one H100.", "DD-r²SCAN in our DFT code: both charges' relaxations, the points of both curves, and the searches for lower electronic states (159 atoms): 150 s on one H100.", "DD-r²SCAN relaxation of the perfect supercell, and band edges in the primitive cell, in our DFT code (160 atoms): 17 s on one H200.", "HISS in our DFT code: both charges' relaxations, the points of both curves, and the searches for lower electronic states (159 atoms): 177 s on one H100.", "HISS relaxation of the perfect supercell, and band edges in the primitive cell, in our DFT code (160 atoms): 34 s on one H200.", "r²SCAN in our DFT code: both charges' relaxations, the points of both curves, and the searches for lower electronic states (159 atoms): 533 s on 32 vCPUs (AMD EPYC 9755).", "r²SCAN relaxation of the perfect supercell, and band edges in the primitive cell, in our DFT code (160 atoms): 12 s on one H200."]}